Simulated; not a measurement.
{"formula": "C12H19N3O5", "space_group": "C2", "property": "band gap", "method": {"name": "HSE06, without phonons or spin–orbit coupling, but for the values that name the coupling", "program": "dft", "known_error": "In our tests on crystals of molecules or rare-gas atoms, HSE06's gap was 2 to 4.6 eV narrower than our G₀W₀'s and 3.8 narrower than one measured band gap, though 0.3 above one edge of absorption."}, "notes": ["HSE06's band edges were sought on its k-mesh, at points where the ground state's bands lie at or near their edges, and where its own levels pointed to a narrower gap. So a place that symmetry doesn't fix is usually taken from those bands, and is only rough.", "Coordinates of k are in the reciprocal axes of the conventional cell."], "values": {"band_gap_eV": 4.83, "gap_type": "indirect", "valence_top_at": "zone-boundary point k = (1, 0, −0.5)", "conduction_bottom_at": "near k = (0.08, 0.49, 0.46)", "least_direct_gap_eV": 4.86, "least_direct_gap_at": "Γ", "band_gap_with_spin_orbit_eV": 4.83}, "structure": {"cell": {"a": 16.504, "b": 7.653, "c": 11.967, "beta": 120.1}, "sites": [["C", "4c", 0.0407, 0.0104, 0.2097], ["C", "4c", 0.0587, 1, 0.8137], ["C", "4c", 0.1054, 0.4764, 0.8415], ["C", "4c", 0.1306, 0.467, 0.547], ["C", "4c", 0.1292, 0.982, 0.9574], ["C", "4c", 0.1465, 0.4647, 0.0575], ["C", "4c", 0.1481, 0.7926, 0.5192], ["C", "4c", 0.1784, 0.3474, 0.6656], ["C", "4c", 0.1922, 0.6297, 0.5953], ["C", "4c", 0.2263, 0.4785, 0.7783], ["C", "4c", 0.2302, 0.9768, 0.9927], ["C", "4c", 0.2433, 0.4738, 0.0979], ["H", "4c", 0.0475, 0.1178, 0.1545], ["H", "4c", 0.0606, 0.8887, 0.1818], ["H", "4c", 0.05, 0.4564, 0.1188], ["H", "4c", 0.0608, 0.501, 0.528], ["H", "4c", 0.0638, 0.4198, 0.3625], ["H", "4c", 0.065, 0.8889, 0.7608], ["H", "4c", 0.0908, 0.0338, 0.3115], ["H", "4c", 0.0741, 0.1182, 0.7763], ["H", "4c", 0.0894, 0.8321, 0.5317], ["H", "4c", 0.1129, 0.8628, 0.9934], ["H", "4c", 0.1191, 0.0907, 0.009], ["H", "4c", 0.1218, 0.7654, 0.4167], ["H", "4c", 0.1288, 0.2614, 0.6736], ["H", "4c", 0.1696, 0.4523, 0.2391], ["H", "4c", 0.1994, 0.9486, 0.176], ["H", "4c", 0.2056, 0.9714, 0.8005], ["H", "4c", 0.2244, 0.1483, 0.6115], ["H", "4c", 0.2327, 0.4022, 0.447], ["H", "4c", 0.2583, 0.6046, 0.5964], ["O", "4c", 0.0472, 0.4838, 0.7241], ["O", "4c", 0.126, 0.3898, 0.4368], ["O", "4c", 0.2098, 0.6495, 0.7243], ["O", "4c", 0.2129, 0.9336, 0.5622], ["O", "4c", 0.2516, 0.2519, 0.6655], ["N", "4c", 0.0804, 0.4684, 0.9322], ["N", "4c", 0.1195, 0.451, 0.1448], ["N", "4c", 0.2012, 0.4736, 0.8783]], "relaxed_in": "r²SCAN+rVV10", "starting_structure": "a measured one from the Crystallography Open Database"}, "ground_state": {"method": "r²SCAN+rVV10", "program": "dft", "energy_above_hull_meV_per_atom": 173, "band_gap_eV": 3.92, "magnetic_order": "none"}, "notes_on_the_results": {"notes": ["Spin–orbit coupling doesn't change the gap in r²SCAN on this structure, and so is taken not to change HSE06's.", "The remaining notes are on the crystal's structure and ground state.", "Its volume ends 5% smaller than in the measured structure from which it began. The calculation leaves out thermal and zero-point expansion."]}, "run_times": {"this_property": ["HSE06 single point with band energies (78 atoms, 12 k-points, bands at 6 k-points): 52 s on 32 vCPUs (Intel Xeon).", "r²SCAN single point, 2 runs (78 atoms): 9 s (18 k-points) and 45 s (60 k-points) on 16 vCPUs.", "r²SCAN single point with band energies, 2 runs (78 atoms, 18 k-points): 27 s (bands at 53 k-points) and 46 s (bands at 38 k-points) on 16 vCPUs.", "r²SCAN+SOC single point with band energies (78 atoms, 18 k-points, with a search for the band edges over many further k-points): 2.9 min on 16 vCPUs (Intel Xeon).", "Together these used 1.8 vCPU-hours.", "Of these, the runs added for a study of the band edges with spin–orbit coupling (methods run: r²SCAN, r²SCAN+SOC) used 81 vCPU-minutes.", "A calculation may also rest on runs that weren't added for it."]}}